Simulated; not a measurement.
{"formula": "C16H13BrN2O3", "space_group": "Cc", "property": "band gap", "method": {"name": "HSE06, without phonons or spin–orbit coupling, but for the values that name the coupling", "program": "dft", "known_error": ""}, "notes": ["HSE06's band edges were sought on its k-mesh, at points where the ground state's bands lie at or near their edges, and where its own levels pointed to a narrower gap. So a place that symmetry doesn't fix is usually taken from those bands, and is only rough.", "Coordinates of k are in the reciprocal axes of the conventional cell."], "structure": {"cell": {"a": 24.923, "b": 4.609, "c": 12.3, "beta": 99.04}, "sites": [["C", "4a", 0, -0.0078, 0], ["C", "4a", 0.004, 0.0803, 0.3059], ["C", "4a", 0.0429, 0.1899, 0.004], ["C", "4a", 0.0464, 0.1163, 0.8072], ["C", "4a", 0.0642, 0.2494, 0.9071], ["C", "4a", 0.0737, 0.3624, 0.0875], ["C", "4a", 0.1095, 0.4843, 0.5369], ["C", "4a", 0.148, 0.2644, 0.5847], ["C", "4a", 0.2367, 0.228, -0.0063], ["C", "4a", 0.2754, 0.4516, 0.0372], ["C", "4a", 0.2809, 0.4579, 0.6473], ["C", "4a", 0.3087, 0.4222, 0.4686], ["C", "4a", 0.3189, 0.2499, 0.6873], ["C", "4a", 0.3482, 0.2199, 0.5088], ["C", "4a", 0.353, 0.1379, 0.6184], ["C", "4a", 0.4809, 0.3604, 0.9004], ["H", "4a", 0.0655, 0.159, 0.7356], ["H", "4a", 0.0703, 0.3753, 0.1737], ["H", "4a", 0.1723, 0.1734, 0.4324], ["H", "4a", 0.1717, 0.4408, 0.2699], ["H", "4a", 0.1801, 0.1119, 0.2499], ["H", "4a", 0.2333, 0.1726, 0.9065], ["H", "4a", 0.2548, 0.4477, 0.2006], ["H", "4a", 0.3038, 0.4833, 0.3826], ["H", "4a", 0.3228, 0.1753, 0.7717], ["H", "4a", 0.3749, 0.1303, 0.4558], ["H", "4a", 0.448, 0.2046, 0.895], ["H", "4a", 0.4824, 0.4406, 0.0727], ["H", "4a", 0.4884, 0.3053, 0.7306], ["O", "4a", 0.1046, 0.4508, 0.9269], ["O", "4a", 0.1544, 0.2222, 0.6859], ["O", "4a", 0.188, 0.2658, 0.3051], ["N", "4a", 0.1739, 0.1116, 0.5147], ["N", "4a", 0.2088, 0.0985, 0.0587], ["Br", "4a", 0.4077, 0.129, 0.1783]], "relaxed_in": "r²SCAN+rVV10", "starting_structure": "a measured one from the Crystallography Open Database"}, "values": {"band_gap_eV": 3.19, "gap_type": "indirect", "valence_top_at": "near k = (0, 0.4, 0)", "conduction_bottom_at": "zone-boundary point k = (1, 0, 0)", "least_direct_gap_eV": 3.34, "least_direct_gap_at": "near k = (0, 0.37, 0)", "band_gap_with_spin_orbit_eV": 3.18}, "ground_state": {"method": "r²SCAN+rVV10", "program": "dft", "energy_above_hull_meV_per_atom": 275, "band_gap_eV": 2.52, "magnetic_order": "none"}, "notes_on_the_results": {"notes": ["The gap with spin–orbit coupling is HSE06's, less the 0.01 eV that the coupling takes from the gap in r²SCAN on this structure."]}, "run_times": {"this_property": ["HSE06 single point with band energies (70 atoms, 15 k-points, bands at 7 k-points): 85 s on 32 vCPUs (Intel Xeon).", "r²SCAN single point, 2 runs (70 atoms): 14 s (15 k-points) and 56 s (60 k-points) on 16 vCPUs (Intel Xeon).", "r²SCAN single point with band energies, 4 runs (70 atoms, 15 k-points): from 22 s (bands at 11 k-points) to 53 s (bands at 41 k-points) on 16 vCPUs, summing to 2.4 min.", "r²SCAN+SOC single point with band energies (70 atoms, 15 k-points, with a search for the band edges over many further k-points): 4.2 min on 16 vCPUs (Intel Xeon).", "Together these used 2.8 vCPU-hours.", "Of these, the runs added for a study of the band edges with spin–orbit coupling (methods run: r²SCAN, r²SCAN+SOC) used 2.1 vCPU-hours.", "A calculation may also rest on runs that weren't added for it."]}}